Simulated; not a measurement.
{"formula": "Fe2Pt2O7", "space_group": "Fd-3m", "property": "band gap", "method": {"name": "HSE06, without phonons or spin–orbit coupling, but for the values that name the coupling", "program": "dft", "known_error": "In our tests on 44 magnetic insulators of 3d metals, HSE06 missed the measured gap, mostly an edge of absorption, by 0.7 eV on average, and was usually too wide."}, "notes": ["Excitations within a partly filled d shell can absorb light far below this gap.", "That is with the moments along c, and is only an estimate, since a magnet's band edges may be other states in the two methods.", "The remaining notes are on the crystal's structure and ground state.", "r²SCAN+U can choose the wrong magnetic order, or give one to a crystal that really has none."], "structure": {"origin_choice": 2, "cell": {"a": 9.713}, "sites": [["Fe", "16c", 0, 0, 0], ["Pt", "16d", 0.5, 0.5, 0.5], ["O", "8a", 0.125, 0.125, 0.125], ["O", "48f", 0.3978, 0.125, 0.125]], "relaxed_in": "r²SCAN+U (U = 2.5 eV on Fe)", "starting_structure": "a calculated one from the Alexandria database"}, "values": {"band_gap_eV": 2.68, "gap_type": "indirect", "valence_top_at": "Γ", "conduction_bottom_at": "X", "least_direct_gap_eV": 2.71, "least_direct_gap_at": "Γ", "band_gap_with_spin_orbit_eV": 2.6, "sizes_of_the_largest_moments_within_atomic_spheres_μB": {"Fe": 4.12, "O": 0.12}}, "ground_state": {"method": "r²SCAN+U", "program": "dft", "energy_above_hull_meV_per_atom": 54, "band_gap_eV": 1.51, "band_gap_with_spin_orbit_eV": 1.43, "magnetic_order": "antiferromagnetic"}, "notes_on_the_results": {"notes": ["The gap with spin–orbit coupling is HSE06's, less the 0.08 eV that the coupling takes from the gap in r²SCAN+U on this structure."]}, "run_times": {"this_property": ["HSE06 single point with band energies (22 atoms, 3×3×3 k-mesh, bands at 4 k-points, spin-polarised): 47 s on 16 vCPUs (AMD EPYC)."]}}